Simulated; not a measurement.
{"conductor": "OsSi (CsCl type)", "space_group": "Pm-3m (221)", "shape": "a free-standing (100) film with both faces ending in Si", "atoms_in_the_bare_cut's_repeat": "Os3Si4", "nominal_thickness_nm_at_r²SCAN's_lattice": 1.03, "series": ["The (100) films of OsSi (CsCl type) with both faces ending in Si", "Conductors' bare films of about 1.15 nm in thickness"], "about": "The ballistic conductance counts the channels that are open along the current, with the atoms at rest. It's the most that this perfect periodic structure could pass, with ideal contacts, and isn't a resistivity: a real line conducts far less once it's longer than a mean free path, and roughness can scatter its surface's states most.", "method": "Plane-wave PAW DFT in VASP, in r²SCAN, PBEsol, RPBE and PBEsol+SOC, at 450 eV, with the datasets Si and Os, about 15 Å of vacuum and no dipole correction. The structure is r²SCAN's, and in PBEsol and RPBE it's scaled evenly to that method's own bulk volume, without being relaxed again. PBEsol+SOC adds spin–orbit coupling to PBEsol's converged potential, without further self-consistency. The self-consistent run, which gives the work function, has a Gaussian smearing of 0.06 eV, and k-points that span 60 Å or more. In its fixed potential we took the bands and their slopes at 960 k-points in r²SCAN, on a mesh that is 3 times as fine near the Fermi level. Our own script then continued each level linearly across its cell of that mesh, found the chemical potential at 300 K, and averaged the number of open channels over the electrons' energies. The bulk's values are calculated likewise, along the same direction. The nominal thickness is that of a layer that holds the conductor's atoms at the bulk's mean volume for an atom. The excess energy is at 0 K, over as much of the bulk crystal as its atoms make, with the rest as diamond Si. That is a lower bound, as the conductor may form a richer compound before it can stand beside that element. 1 fΩ m² is 10⁻¹⁵ Ω m², and one quantum is 77.5 µS.", "structure_found_by": "It's a flat cut through the crystal. It keeps r²SCAN's bulk lattice along its plane, in the shortest repeat. PBEsol relaxed all its atoms, both as cut and from a shaken start with no symmetry. The shaken one ended no lower, to within 4 meV, so r²SCAN then relaxed the other. Longer repeats and other packings weren't searched, so it needn't be the lowest form, and a real film might reconstruct or break up. r²SCAN's relaxation has 0.1 eV of smearing, and k-points that span 40 Å or more. With those it also tried a start with parallel moments and one with mixed signs. The cell is 0.032 eV lower with moments, so it was relaxed again with them, and the other methods start from those. Each method's final run also started from larger moments, whose state is taken, with no further relaxation, if it's over 3 meV lower. Another magnetic order may be lower still.", "tests": "Our sums gave free electrons' exact conductance within 1% in one, two and three dimensions, but they can miscount at a node or a small gap, usually upwards, unless the mesh there is very fine. Several metals' bulk conductances are within about 1% of those that a second code, our DFT code, gave by another method, and CoSi's and CuAl2's within 3%. A finer mesh moved most tested bulks' by at most about 1%. In seven films, of Cu, Ru, Mo, NiAl, MoP, CoSi and NbAs, a cutoff of 600 eV, 5 Å more vacuum, denser k-points or a finer mesh for the bands moved r²SCAN's conductance by at most 1.1%, its excess energy by 0.4% and its work function by 0.03 eV (0.7%). ", "lab_check": "The conductance hasn't been checked against measurements. The work functions missed our check, on 24 clean faces of ten elements, in films of 1.5 nm or more, against Derry, Kern and Worth's recommended values (as arXiv:1902.07811 quotes them). On average r²SCAN's were 0.28 eV (5.9%) off, PBEsol's 0.20 eV (4.2%) and RPBE's 0.41 eV (8.7%), mostly too low, where our mark was 5%. Their changes between faces were 38 to 43% off, against a mark of 35%, though about 89% had the right sign.", "doubts": ["Some of these results are doubtful; see the notes after them."], "results": {"r²SCAN": {"ballistic_conductance_along": {"[010]": {"in_quanta_of_2e2_over_h_per_nm_of_width": 7.56, "per_area_of_the_cross_section_per_fOhm_m2": 0.569, "the_bulk's_per_fOhm_m2": 0.434, "over_the_bulk's": 1.31, "quanta_with_the_chemical_potential_shifted_by_eV": {"-0.2": 8.22, "-0.1": 7.88, "+0.1": 8.3, "+0.2": 8.54}, "percent_in_the_up_spin": 45, "conductivity_over_the_bulk's_if_all_states_had_one_lifetime": 0.602}, "[011]": {"in_quanta_of_2e2_over_h_per_nm_of_width": 7.39, "per_area_of_the_cross_section_per_fOhm_m2": 0.556, "the_bulk's_per_fOhm_m2": 0.457, "over_the_bulk's": 1.22, "quanta_with_the_chemical_potential_shifted_by_eV": {"-0.2": 8.22, "-0.1": 7.77, "+0.1": 7.9, "+0.2": 8.01}, "percent_in_the_up_spin": 47, "conductivity_over_the_bulk's_if_all_states_had_one_lifetime": 0.602}}, "density_of_states_at_the_chemical_potential_per_eV_and_atom_of_the_conductor": 0.333, "the_bulk's_density_of_states": 0.127, "work_function_eV": 5.19, "excess_energy_eV_per_atom": 0.358, "excess_energy_per_nominal_surface_J_m2": 2.33, "moments_in_the_atoms'_spheres_muB": {"least": 0.01, "most": 0.19, "sum": 0.78}}, "PBEsol": {"lengths_scaled_by": 0.9995, "ballistic_conductance_along": {"[010]": {"in_quanta_of_2e2_over_h_per_nm_of_width": 12.5, "per_area_of_the_cross_section_per_fOhm_m2": 0.941, "the_bulk's_per_fOhm_m2": 0.445, "over_the_bulk's": 2.12, "quanta_with_the_chemical_potential_shifted_by_eV": {"-0.2": 10.9, "-0.1": 11.6, "+0.1": 12.6, "+0.2": 11.0}, "conductivity_over_the_bulk's_if_all_states_had_one_lifetime": 0.83}, "[011]": {"in_quanta_of_2e2_over_h_per_nm_of_width": 11.7, "per_area_of_the_cross_section_per_fOhm_m2": 0.882, "the_bulk's_per_fOhm_m2": 0.47, "over_the_bulk's": 1.88, "quanta_with_the_chemical_potential_shifted_by_eV": {"-0.2": 10.2, "-0.1": 10.8, "+0.1": 12.1, "+0.2": 10.6}, "conductivity_over_the_bulk's_if_all_states_had_one_lifetime": 0.83}}, "density_of_states_at_the_chemical_potential_per_eV_and_atom_of_the_conductor": 0.699, "the_bulk's_density_of_states": 0.135, "work_function_eV": 5.17, "excess_energy_eV_per_atom": 0.342, "excess_energy_per_nominal_surface_J_m2": 2.22, "moments_in_the_atoms'_spheres_muB": "none"}, "RPBE": {"lengths_scaled_by": 1.0104, "ballistic_conductance_along": {"[010]": {"in_quanta_of_2e2_over_h_per_nm_of_width": 12.3, "per_area_of_the_cross_section_per_fOhm_m2": 0.917, "the_bulk's_per_fOhm_m2": 0.456, "over_the_bulk's": 2.01, "quanta_with_the_chemical_potential_shifted_by_eV": {"-0.2": 10.9, "-0.1": 11.4, "+0.1": 12.2, "+0.2": 10.8}, "conductivity_over_the_bulk's_if_all_states_had_one_lifetime": 0.78}, "[011]": {"in_quanta_of_2e2_over_h_per_nm_of_width": 11.7, "per_area_of_the_cross_section_per_fOhm_m2": 0.872, "the_bulk's_per_fOhm_m2": 0.481, "over_the_bulk's": 1.82, "quanta_with_the_chemical_potential_shifted_by_eV": {"-0.2": 10.2, "-0.1": 10.8, "+0.1": 11.6, "+0.2": 10.3}, "conductivity_over_the_bulk's_if_all_states_had_one_lifetime": 0.78}}, "density_of_states_at_the_chemical_potential_per_eV_and_atom_of_the_conductor": 0.756, "the_bulk's_density_of_states": 0.145, "work_function_eV": 5.01, "excess_energy_eV_per_atom": 0.304, "excess_energy_per_nominal_surface_J_m2": 1.93, "moments_in_the_atoms'_spheres_muB": "none"}, "PBEsol+SOC": {"lengths_scaled_by": 0.9995, "ballistic_conductance_along": {"[010]": {"in_quanta_of_2e2_over_h_per_nm_of_width": 11.3, "per_area_of_the_cross_section_per_fOhm_m2": 0.855, "the_bulk's_per_fOhm_m2": 0.355, "over_the_bulk's": 2.41, "quanta_with_the_chemical_potential_shifted_by_eV": {"-0.2": 10.1, "-0.1": 10.4, "+0.1": 11.6, "+0.2": 10.6}, "conductivity_over_the_bulk's_if_all_states_had_one_lifetime": 1.06}, "[011]": {"in_quanta_of_2e2_over_h_per_nm_of_width": 10.4, "per_area_of_the_cross_section_per_fOhm_m2": 0.783, "the_bulk's_per_fOhm_m2": 0.342, "over_the_bulk's": 2.29, "quanta_with_the_chemical_potential_shifted_by_eV": {"-0.2": 9.47, "-0.1": 9.59, "+0.1": 10.8, "+0.2": 9.96}, "conductivity_over_the_bulk's_if_all_states_had_one_lifetime": 1.06}}, "density_of_states_at_the_chemical_potential_per_eV_and_atom_of_the_conductor": 0.694, "the_bulk's_density_of_states": 0.122}}, "agreement_on_the_conductance_per_area": {"[010]": {"range_across_methods_as_percent_of_their_mean": 45, "it_is": "above the bulk's in every method"}, "[011]": {"range_across_methods_as_percent_of_their_mean": 42, "it_is": "above the bulk's in every method"}}, "inside_the_film": {"about": "In r²SCAN. The shares of the conductance along [010] weigh each state by its projections on the atoms' spheres, which favour d orbitals.", "layers": 7, "spacings_of_the_top_layers_in_the_bulk_and_here_A": [[1.47, 1.468], [1.47, 1.458], [1.47, 1.487]], "percent_of_the_conductance_by_layer_from_the_top": [["Si", 13.3], ["Os", 22.5], ["Si", 5.1], ["Os", 18.3], ["Si", 5.1], ["Os", 22.5], ["Si", 13.3]]}, "structure_in_r²SCAN": {"repeat_A": [[2.9396, 0.0, 0.0], [0.0, 2.9396, 0.0]], "currents'_directions": {"[010]": [1.0, 0.0, 0.0], "[011]": [0.707, 0.707, 0.0]}, "atoms_A": [["Si", 1.47, 1.47, 7.487], ["Os", 2.94, 2.94, 8.955], ["Si", 1.47, 1.47, 10.413], ["Os", 2.94, 2.94, 11.9], ["Si", 1.47, 1.47, 13.387], ["Os", 2.94, 2.94, 14.845], ["Si", 1.47, 1.47, 16.313]], "their_moments_muB": [0.16, 0.18, 0.01, 0.04, 0.01, 0.18, 0.16]}, "notes_on_the_results": {"doubts": ["It has moments in r²SCAN, unlike the bulk in these runs. r²SCAN tends to overestimate a metal's moments, so they may be too large or spurious.", "The methods differ by over half on the largest moment, which is part of their spread."]}, "run_times": ["r²SCAN relaxation of a bulk crystal, in VASP, 4 runs (2 atoms): 11 to 31 s each on 16 vCPUs (AMD EPYC, Intel Xeon).", "r²SCAN bands of a bulk crystal, in VASP (2 atoms): 184 s on 16 vCPUs (Intel Xeon).", "PBEsol relaxation of a bulk crystal, in VASP, 4 runs (2 atoms): 5 to 12 s each on 16 vCPUs (AMD EPYC, Intel Xeon).", "PBEsol bands of a bulk crystal, in VASP (2 atoms): 75 s on 16 vCPUs (AMD EPYC).", "RPBE relaxation of a bulk crystal, in VASP, 4 runs (2 atoms): 6 to 12 s each on 16 vCPUs (AMD EPYC, Intel Xeon).", "RPBE bands of a bulk crystal, in VASP (2 atoms): 102 s on 16 vCPUs (AMD EPYC).", "PBEsol bands with spin–orbit coupling of a bulk crystal, in VASP (2 atoms): 356 s on 16 vCPUs (AMD EPYC).", "PBEsol relaxation of a film, in VASP, 2 runs (7 atoms): 42 to 152 s each on 16 vCPUs (AMD EPYC).", "r²SCAN relaxation of a film, in VASP, 2 runs (7 atoms): 85 to 561 s each on 16 vCPUs (Intel Xeon).", "r²SCAN single point of a film, in VASP, 3 runs (7 atoms): 89 to 350 s each on 16 vCPUs (AMD EPYC).", "r²SCAN bands of a film, in VASP (7 atoms): 2,447 s on 16 vCPUs (AMD EPYC).", "r²SCAN single point of a bulk crystal, in VASP, 2 runs (2 atoms): 27 to 41 s each on 16 vCPUs (AMD EPYC).", "PBEsol bands of a film, in VASP (7 atoms): 1,061 s on 16 vCPUs (AMD EPYC).", "PBEsol single point of a film, in VASP (7 atoms): 117 s on 16 vCPUs (Intel Xeon).", "PBEsol single point of a bulk crystal, in VASP, 2 runs (2 atoms): 9 to 25 s each on 16 vCPUs (Intel Xeon).", "RPBE bands of a film, in VASP (7 atoms): 1,966 s on 16 vCPUs (AMD EPYC).", "RPBE single point of a film, in VASP (7 atoms): 149 s on 16 vCPUs (Intel Xeon).", "RPBE single point of a bulk crystal, in VASP, 2 runs (2 atoms): 9 to 28 s each on 16 vCPUs (AMD EPYC).", "PBEsol bands with spin–orbit coupling of a film, in VASP (7 atoms): 2,995 s on 16 vCPUs (Intel Xeon)."]}